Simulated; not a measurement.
{"formula": "Ti3PdO", "space_group": "Cmcm", "property": "orbital make-up of the electronic states", "method": {"name": "r²SCAN, with Löwdin's projections of the states", "program": "our DFT code", "known_error": "In our tests on 61 crystals, our DFT code and VASP agreed within 0.05 eV on a centre and 1 point on a share nine times in ten, but another choice of orbitals often changes a share by 10 to 60% of itself, and typically moves a centre by 0.1 eV, or by 0.3 for an early metal's d and 0.7 for a metal's p."}, "notes": ["Our DFT code projects the states on free atoms' orbitals, made orthogonal by Löwdin's method, and our own script averages over energy, so counts and shares are approximate.", "A shell's centre is the mean energy of the middle 80% of its filled states, over all its element's atoms, and its marks are the means around their 10% and 90% points. Its count includes its share of the bonds, so a formally empty shell has one too.", "What a shell has below the lowest energy that is counted, as in the 2s bands of N, O and F, is left out, so its count can be short.", "Energies are from the Fermi level, and states are counted down to −12 eV. A shell may have gaps between its marks, so its centre is a mean and needn't be a level. Weight in a distant band can pull a mark far out, and the centre too.", "Densities of states are of both spins, and are converged to about 5%, except beside narrow peaks and in dips. Those at the Fermi level are averaged over about 0.1 eV, so beside a steep edge they take in its tail.", "The rest of the states lies in shells that aren't named, such as most elements' outer s, or in no orbital, as between the atoms. Most metals' empty p shells aren't projected on, so their neighbours' counts and shares take in part of that weight."], "caution": "The crystal's structure or ground state is in some doubt; see the notes after the results.", "values": {"filled_shells": {"Ti 3d": {"electrons_per_atom": 2.8, "centre_eV": -1.9, "lower_mark_eV": -6.3, "upper_mark_eV": -0.3}, "Pd 4d": {"electrons_per_atom": 9.1, "centre_eV": -4.13, "lower_mark_eV": -4.7, "upper_mark_eV": -2.8}, "O 2p": {"electrons_per_atom": 4.9, "centre_eV": -7.74, "lower_mark_eV": -8.3, "upper_mark_eV": -6.4}}, "states_at_the_fermi_level_per_eV_per_atom": 0.69, "mean_states_per_eV_per_atom_in_ranges_from_the_fermi_level": {"−1.5 to 0 eV": 0.78, "−0.3 to 0 eV": 0.63, "0 to 0.3 eV": 0.71, "0 to 1.5 eV": 0.98}, "shares_at_the_fermi_level_percent": {"Ti 3d": 80, "Pd 4d": 7, "O 2p": 1, "the rest": 12}, "states_at_the_fermi_level_per_eV_per_atom_of_its_element": {"Ti 3d": 0.92, "Pd 4d": 0.25, "O 2p": 0.038}}, "structure": {"cell": {"a": 3.078, "b": 10.642, "c": 8.323}, "sites": [["Ti", "4c", 0, 0.0445, 0.25], ["Ti", "8f", 0, 0.3739, 0.0492], ["Pd", "4c", 0, 0.7506, 0.25], ["O", "4a", 0, 0, 0]], "relaxed_in": "r²SCAN", "starting_structure": "a calculated one from the Open Quantum Materials Database"}, "ground_state": {"method": "r²SCAN", "program": "our DFT code", "energy_above_hull_meV_per_atom": 27, "magnetic_order": "none"}, "notes_on_the_results": {"notes": ["Within 1.5 eV of the Fermi level the density of states, per eV and atom and averaged over about 0.1 eV, is highest (1.37) at +1.20 eV. Within 1.5 eV of the Fermi level it is lowest (0.48) at −1.40 eV.", "The remaining notes are on the crystal's structure and ground state.", "Another structure of this formula, one from the Materials Project in space group I4/mcm, lies 7 meV per atom below the crystal."]}, "run_times": {"this_property": ["Our DFT code, r²SCAN single point with density of states (10 atoms, 720 k-points, 3,872-point k-mesh for the density of states): 38 s on 16 vCPUs (Intel Xeon)."]}}